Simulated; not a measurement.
{"formula": "Cu2ZnSnTe2Se2", "space_group": "C2", "property": "electronic permittivity and Born charges", "method": {"name": "HSE06 perturbation theory, with the ions held, on the structure from r²SCAN+rVV10", "program": "dft", "known_error": "In our tests of HSE06 on 19 crystals without moments, the electronic permittivity was typically 2% from the measured one, and at worst 35% too low."}, "notes": ["The structure's stability wasn't tested in HSE06.", "The remaining notes are on the crystal's structure and ground state.", "r²SCAN+rVV10 puts Cu's and Ag's filled d levels too high, so such a compound's gap is typically 0.6 to 1.1 eV too narrow, and can close."], "caution": "Some of these results are doubtful; see the notes after them.", "values": {"electronic_permittivity": null, "refractive_index": null, "principal_refractive_indices": null, "birefringence": null, "reflectance_below_the_gap": null, "electronic_polarisability_Å3_per_formula_unit": null, "electronic_permittivity_tensor": null, "born_charges_e": null}, "structure": {"cell": {"a": 13.128, "b": 5.882, "c": 5.869, "beta": 116.36}, "sites": [["Cu", "4c", 0.25, 0, 0.2766], ["Zn", "2a", 0, 0.5186, 0], ["Sn", "2b", 0, 0.9775, 0.5], ["Te", "4c", 0.1383, 0.2591, 0.8968], ["Se", "4c", 0.1333, 0.7389, 0.3715]], "relaxed_in": "r²SCAN+rVV10", "starting_structure": "a calculated one from the Open Quantum Materials Database"}, "ground_state": {"method": "r²SCAN+rVV10", "program": "dft", "energy_above_hull_meV_per_atom": 36, "magnetic_order": "none"}, "notes_on_the_results": {"notes": ["The numbers that follow are only as calculated, and are too unsure to count as results. The response to a field didn't converge with the k-points of our usual mesh, and no finer one was run.", "Electronic permittivity ε∞, with the ions held: 8.77 along b, and from 8.60 to 9.61 in the plane of a and c, with a mean of 8.99. Well below the gap and above the vibrations, the mean gives a refractive index of 2.999, and the birefringence is 0.167.", "Born charges in e, as means over directions: Cu +0.89, Zn +2.21 (principal values +1.95, +2.33 and +2.36), Sn +2.81, Te −1.42 (principal values −2.20, −1.22 and −0.84), Se −1.98 (principal values −2.67, −1.91 and −1.36).", "Where the gap without exact exchange is narrow or closed, as it is here, HSE06's electronic permittivity can be far off.", "Spin–orbit coupling closes the gap in r²SCAN+rVV10, so these values, which leave it out, may be far off."]}, "run_times": {"this_property": ["HSE06 single point (8 atoms, 36 k-points): 20 s on 16 vCPUs (AMD EPYC).", "HSE06 DFPT permittivity and Born charges with their ground state (8 atoms, 36 k-points): 20 min on 16 vCPUs (AMD EPYC).", "Together these used 5.5 vCPU-hours."]}}